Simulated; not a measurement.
{"formula": "C18H12Lu2O14", "space_group": "P-1", "property": "point defect", "of": {"defect": "C vacancy", "site": ["C", "2i", 0.1281, 0.4477, 0.0839]}, "method": {"name": "r²SCAN+rVV10 supercell at one k-point, searched from several starting structures in PBEsol, corrected for its size, and set against HSE06's band edges", "program": "VASP 6.6.1, with our DFT code for the band edges and the permittivity, and pydefect 0.10.1 for the correction"}, "notes": ["The remaining notes are on the crystal's structure and ground state.", "The gap in r²SCAN+rVV10 is typically 20 to 30% too narrow, by our tests."], "caution": "Some of these results are doubtful; see the notes after them.", "values": {"host_band_gap_eV": 4.33, "stable_charges": [1, 0, -1], "further_charges_may_be_stable": true, "transition_levels": [{"charges": "+1/0", "above_valence_band_eV": 0.46, "below_conduction_band_eV": 3.87}, {"charges": "0/-1", "above_valence_band_eV": 4.12, "below_conduction_band_eV": 0.2}], "formation_energy_with_fermi_level_at_valence_band_top_eV": {"+1": 0.59, "0": 1.05, "-1": 5.17}, "formation_energy_with_fermi_level_in_mid_gap_eV": 1.05, "growth_for_these_energies": {"chemical_potentials_from_elements_at_0_K_eV": {"C": 0.0}, "in_equilibrium_with": ["the phases into which the crystal would decompose, in its place", "elemental C", "solid CO₂ from the Materials Project", "solid H₂O from the Materials Project"]}, "unpaired_electrons": {"+1": 1, "0": 0, "-1": 1}, "capture_of_a_carrier": {"charge_before": 1, "captures": "electron", "zero_phonon_line_eV": 3.87, "relaxation_energy_eV": 0.47, "mean_phonon_energy_meV": 131, "huang_rhys_factor": null, "classical_barrier_to_nonradiative_capture_eV": 6.11, "emission_peak_if_radiative_eV": 3.4, "emission_width_at_300_K_eV": 0.59}}, "structure": {"cell": {"a": 6.957, "b": 7.426, "c": 10.077, "alpha": 74.88, "beta": 71.67, "gamma": 87.99}, "sites": [["Lu", "2i", 0.1886, 0.2836, 0.4863], ["H", "2i", 0.228, 0.4101, 0.1489], ["H", "2i", 0.182, 0.8046, 0.0889], ["H", "2i", 0.3398, 0.3887, 0.8959], ["H", "2i", 0.276, 0.6606, 0.332], ["H", "2i", 0.4314, 0.8085, 0.8497], ["H", "2i", 0.4937, 0.5859, 0.333], ["C", "2i", 0.0639, 0.4905, 0.8565], ["C", "2i", 0.126, 0.4659, 0.7077], ["C", "2i", 0.1281, 0.4477, 0.0839], ["C", "2i", 0.1913, 0.4373, 0.9415], ["C", "2i", 0.212, 0.9886, 0.2794], ["C", "2i", 0.3222, 0.8888, 0.0496], ["C", "2i", 0.3602, 0.997, 0.1339], ["C", "2i", 0.4176, 0.9285, 0.5575], ["C", "2i", 0.4613, 0.8909, 0.9161], ["O", "2i", 0.0317, 0.5374, 0.6193], ["O", "2i", 0.1117, 0.8344, 0.3485], ["O", "2i", 0.198, 0.1291, 0.3273], ["O", "2i", 0.2471, 0.9887, 0.6062], ["O", "2i", 0.2672, 0.357, 0.6723], ["O", "2i", 0.3583, 0.5502, 0.3346], ["O", "2i", 0.4707, 0.7638, 0.5921]], "relaxed_in": "r²SCAN+rVV10", "starting_structure": "a measured one from the Crystallography Open Database"}, "ground_state": {"method": "r²SCAN+rVV10", "program": "our DFT code", "energy_above_hull_meV_per_atom": 130, "magnetic_order": "none"}, "notes_on_the_results": {"notes": ["Charges from +2 to −2 were calculated, in a supercell of 92 atoms whose images lie 10.0 Å apart. There, at one mean-value k-point, away from Γ, VASP relaxed eleven defect structures with PBEsol, and then, with r²SCAN+rVV10, the best at each charge that the defect held. A relaxation stops, often at its first step in the second functional, once it is predicted to gain under 4 meV more in the first or 8 meV in the second, and that gain is counted. One that runs out of steps may have up to 50 meV left. The size correction (after Kumagai and Oba) uses a static permittivity of 4.1 to 5.9 by axis. Of three sites it is on the one that is lowest at a charge of 0, by 2.00 and 2.07 eV in PBEsol. Its other charges were started only there, and on another site its levels may differ. Of the nine sites that C has, only three were calculated.", "Aligned by the mean electrostatic potential, HSE06's valence-band top lies 0.66 eV below r²SCAN+rVV10's, and its conduction-band bottom 0.38 eV above r²SCAN+rVV10's, whose gap is 3.29 eV with the supercell's settings. Unless it is said below, a deep level stays put while those edges move, so its depth changes by that edge's shift.", "At a charge of 0, one H atom nearby moves 2.1 Å, into the empty site, and then has 1 C at 1.10 Å, while one other H atom moves 1.3 Å towards the site, and 3 atoms have between them formed 1 C–H bond of 1.10 Å and 1 C–C bond of 1.52 Å. At a charge of −1, with one unpaired electron and 48% of the atoms' spin on five C, one H atom nearby moves 2.1 Å, into the empty site, and then has 1 C at 1.10 Å, while one other H atom moves 1.3 Å towards the site, and 3 atoms have between them formed 1 C–H bond of 1.10 Å and 1 C–C bond of 1.54 Å. At a charge of +1, with one unpaired electron and 50% of the atoms' spin on two C, one H atom nearby moves 1.9 Å, into the empty site, and then has 1 C at 1.10 Å, while one other H atom moves 1.5 Å towards the site, and 3 atoms have between them formed 1 C–H bond of 1.10 Å and 1 C–C bond of 1.51 Å.", "By these energies the crystal can't form from H₂ and O₂ at 1000 K and 1 bar (−0.71 eV for H and −1.10 eV for O), so, of the growths that its competing phases allow, the one that needs the least of those gases is taken, whether or not it is the best. These energies put the crystal 130 meV per atom above its competing phases of other formulas, so it is taken as level with them, which narrows the chemical potentials' range or fixes them.", "At a charge of +1 the defect can capture an electron from the conduction-band bottom, which frees 3.87 eV. The atoms then move, by 2.6 amu^½ Å in mass-weighted distance, and give 0.47 eV to phonons, so the emission peaks at 3.40 eV. Of that relaxation, 0.26 eV is the correction for the cell's size, mostly for the ions' polarisation beyond it. The motion and its forces are only those within the cell. By the forces that set off that motion, the phonons' mean energy is 131 meV, and so the Huang–Rhys factor is 3.6. That makes the band 0.58 eV wide at half its height in the cold, and 0.59 eV at 300 K. The two states' parabolas cross 6.1 eV up, which is the classical barrier to capture without light. Any error in HSE06's gap passes into these energies. Stiff modes rule the phonons' mean energy, and far softer ones the atoms' motion, so that Huang–Rhys factor can't be trusted. The electron is taken from its band's edge, though by this method it first traps itself in this crystal, by perhaps 0.57 eV, which would lower the zero-phonon line by as much. In our tests in GaN, this method's emission peaks were 0.15 to 0.9 eV too low.", "A separate search, for the crystal's doping limits, found this defect lower, with a formation energy at the valence-band top of 9.29 eV at a charge of −2, though perhaps on another site. So a stable charge or a level may be missing or wrong here.", "With the Fermi level at the valence-band top, the formation energy is 4.70 eV at a charge of +2 and 12.05 eV at −2. By these runs those charges are never stable, and in a larger cell the defect may not keep them.", "No growth is in equilibrium with so unstable a crystal. Its own atoms' chemical potentials are on average 0.13 eV higher than those that are used, and one element's may be many times that, which would shift the formation energies, but not the levels.", "The level (+1/0) lies inside r²SCAN's own valence band, and would leave the gap if it moved with that edge to HSE06's. The level (0/−1) lies inside r²SCAN's own conduction band, and would leave the gap if it moved with that edge to HSE06's. By this method, the last hole at a charge of +1 is bound hardly more deeply, if at all, than one that traps itself in the perfect crystal, which gains 1.21 eV with its self-interaction avoided. So it may belong or pass to the host, and that charge may not be stable. By this method, the last electron at a charge of −1 is bound hardly more deeply, if at all, than one that traps itself in the perfect crystal, which gains perhaps 0.57 eV with its self-interaction avoided. So it may belong or pass to the host, and that charge may not be stable. Only the nearest neighbours are listed, so longer bonds may be left out. HSE06 often makes so wide a gap too narrow, by a few tenths of an eV or, in the widest, by over 2 eV, so levels may lie further from one edge or both than is given, and one just inside the true gap may be missed. The edges' error also passes into the formation energies of charged states, and of those with a shallow or localised carrier."], "on_the_method": {"known_error": "This sort of defect wasn't checked systematically, but donors' levels deeper than 0.1 eV were 0.4 eV from measured ones on average, and anion vacancies' 0.6 eV; formation energies were 0.5 eV off for Schottky and Frenkel pairs, nearly all in halides, and a like calculation of neutral oxygen vacancies was 0.8 eV off."}}, "run_times": {"this_property": ["Our DFT code, r²SCAN single point, 2 runs (46 atoms): 8 s (24 k-points) and 24 s (100 k-points) on 16 vCPUs (AMD EPYC).", "Our DFT code, r²SCAN single point with band energies, 3 runs (46 atoms, 24 k-points): from 16 s (bands at 15 k-points) to 28 s (bands at 108 k-points) on 16 vCPUs, summing to 61 s.", "Our DFT code, HSE06 single point with band energies (46 atoms, 12 k-points, bands at 3 k-points): 2.6 min on 16 vCPUs (AMD EPYC).", "Our DFT code, r²SCAN single point with band energies (46 atoms, 48 k-points, bands at 4 k-points): 8 s on 16 vCPUs (AMD EPYC).", "Our DFT code, r²SCAN DFPT Γ-point phonons, permittivity and Born charges with their ground state (46 atoms, 24 k-points, further k-points of its own for the field's response): 4.3 min on 16 vCPUs (Intel Xeon).", "pydefect, finite-size charge corrections, 13 runs: 2 to 3 s each on 4 vCPUs, summing to 29 s.", "Its runs, timed or not, include those on the perfect crystal, and any on an element, but not those behind its hull of competing phases."]}}